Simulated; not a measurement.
{"formula": "SrPdAl11", "space_group": "C2/m", "property": "plasma frequency and Fermi velocity", "method": {"name": "r²SCAN", "program": "The DFT code and BoltzTraP2 26.3.1", "known_error": "In our tests on 28 metals, its plasma frequencies missed the measured ones by 13% in the median and were mostly too high, most of all in the magnets Fe and FeSn, at 1.7 and 2.6 times the measured."}, "notes": ["BoltzTraP2 interpolated the bands from 5392 irreducible k-points. The sums over the Fermi surface are at 300 K, without spin–orbit coupling. The plasma frequency is Drude's, unscreened. All electrons are taken to have one mean free path λ, which isn't calculated. Correlations that make electrons heavier are left out."], "values": {"plasma_frequency_eV": 6.09, "rms_fermi_velocity_1e5_m_per_s": 8.61, "resistivity_times_mean_free_path_1e-16_ohm_m2": 12.3, "lowest_plasma_frequency_eV": 4.81, "highest_plasma_frequency_eV": 7.34, "resistivity_times_mean_free_path_along_best_axis_1e-16_ohm_m2": 8.85, "resistivity_times_mean_free_path_along_worst_axis_1e-16_ohm_m2": 17.7}, "structure": {"cell": {"a": 5.21, "b": 12.895, "c": 7.245, "beta": 109.6}, "sites": [["Sr", "2a", 0, 0, 0], ["Pd", "2d", 0, 0.5, 0.5], ["Al", "2c", 0, 0, 0.5], ["Al", "4e", 0.25, 0.25, 0], ["Al", "8j", 0.1114, 0.3881, 0.2325], ["Al", "8j", 0.1725, 0.178, 0.3566]], "relaxed_in": "r²SCAN", "starting_structure": "a calculated one from the Alexandria database"}, "ground_state": {"method": "r²SCAN", "program": "dft", "energy_above_hull_meV_per_atom": 53, "magnetic_order": "none"}, "notes_on_the_results": {"notes": ["The plasma frequency is 7.34 eV at 13° from the normal to the ab plane, 5.83 at 13° from a and 4.81 along b, with a root mean square of 6.09. On their own k-mesh, these sums have 0.34 states per eV and atom at the Fermi level.", "The resistivity times λ is 8.85 × 10⁻¹⁶ Ω m² at 12° from the normal to the ab plane, 13.6 at 12° from a and 17.7 along b, with a harmonic mean of 12.3."]}, "run_times": {"this_property": ["r²SCAN single point with band energies, 12 runs (13 atoms, 240 k-points): from 5 s (bands at 114 k-points) to 37 s (bands at 1,797 k-points) on 16 vCPUs, summing to 3.1 min.", "BoltzTraP2, band interpolation and Boltzmann transport, 4 runs (13 atoms, 7 bands): from 7 s (114 irreducible k-points) to 28 s (1,958 irreducible k-points) on 4 vCPUs (AMD EPYC), summing to 55 s.", "BoltzTraP2, band interpolation and Boltzmann transport (13 atoms, 7 bands, 5,392 irreducible k-points): 84 s on 32 vCPUs (AMD EPYC).", "Together these used 98 vCPU-minutes."]}}